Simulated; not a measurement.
{"formula": "LiH2AsO4", "space_group": "Pna2_1", "property": "dielectric response", "method": {"name": "r²SCAN perturbation theory, at 0 K", "program": "dft"}, "notes": ["Any group that turns in the real crystal, and would add to the static permittivity, is held here in one orientation.", "The indices and the reflectance, at normal incidence, hold well below the gap and above the vibrations, and the polarisability is by Clausius and Mossotti's relation. A single permittivity is a mean over directions, and the single index and the reflectance follow from the mean electronic permittivity. The principal indices are listed lowest first, and the birefringence is their spread.", "Tensors have x along a and y in the plane of a and b, and a Born tensor is that of the atom at its site's listed position, with a row for each direction of the field. An element's sites are numbered in the structure's order.", "The listed frequencies are harmonic, at Γ and transverse, with each degenerate set given once. Stability away from Γ wasn't calculated.", "The static permittivity is for a cell that keeps its shape, so it leaves out any part from a piezoelectric strain.", "The remaining notes are on the crystal's structure and ground state.", "The gap in r²SCAN is typically 20 to 30% too narrow, by our tests."], "caution": "Some of these results are doubtful; see the notes after them.", "structure": {"cell": {"a": 6.401, "b": 7.711, "c": 7.308}, "sites": [["Li", "4a", 0.0182, 0.2148, 0], ["H", "4a", 0.016, 0.8786, 0.0574], ["H", "4a", 0.0168, 0.3633, 0.3276], ["As", "4a", 0.1976, 0.5799, 0.1739], ["O", "4a", 0.0596, 0.0114, 0.5971], ["O", "4a", 0.0785, 0.3808, 0.2001], ["O", "4a", 0.0778, 0.691, 0.0097], ["O", "4a", 0.2191, 0.6864, 0.3694]], "relaxed_in": "r²SCAN", "starting_structure": "a measured one from the Crystallography Open Database"}, "values": {"static_permittivity": 5.13, "electronic_permittivity": 2.4, "ionic_permittivity": 2.72, "refractive_index": 1.55, "principal_refractive_indices": [1.535, 1.553, 1.564], "birefringence": 0.029, "reflectance_below_the_gap": 0.047, "electronic_polarisability_Å3_per_formula_unit": 6.86, "static_permittivity_tensor": [[4.91, 0, 0], [0, 5.09, 0], [0, 0, 5.37]], "electronic_permittivity_tensor": [[2.36, 0, 0], [0, 2.41, 0], [0, 0, 2.45]], "born_charges_e": [{"site": "Li", "mean": 1.09, "tensor": [[1.02, 0.1, -0.05], [-0.07, 1.15, 0.05], [-0.02, -0.05, 1.11]]}, {"site": "H1", "mean": 0.77, "tensor": [[0.64, -0.84, -0.24], [-0.49, 1.36, 0.26], [-0.09, 0.15, 0.31]]}, {"site": "H2", "mean": 0.88, "tensor": [[0.61, 0.18, -0.71], [0.22, 0.34, -0.53], [-0.63, -0.36, 1.7]]}, {"site": "As", "mean": 3.08, "tensor": [[3.26, -0.09, 0.19], [0.11, 2.99, -0.21], [-0.04, -0.33, 2.98]]}, {"site": "O1", "mean": -1.41, "tensor": [[-1.76, 0.16, -0.43], [0.17, -1.53, 0.07], [-0.34, -0.04, -0.95]]}, {"site": "O2", "mean": -1.45, "tensor": [[-1.1, -0.44, 0.37], [-0.47, -1.57, 0.32], [0.38, 0.32, -1.7]]}, {"site": "O3", "mean": -1.57, "tensor": [[-1.38, 0.53, -0.53], [0.24, -1.54, 0.01], [-0.5, 0.07, -1.79]]}, {"site": "O4", "mean": -1.38, "tensor": [[-1.29, -0.02, -0.17], [-0.04, -1.2, -0.34], [-0.07, -0.29, -1.67]]}], "infrared_active_frequencies_cm-1": [68, 75, 87, 89, 102, 106, 125, 126, 150, 157, 158, 172, 205, 221, 225, 261, 281, 283, 288, 290, 292, 308, 317, 323, 346, 366, 367, 371, 409, 419, 439, 440, 448, 457, 460, 477, 497, 500, 511, 730, 739, 741, 765, 765, 767, 819, 843, 846, 857, 869, 877, 895, 898, 919, 976, 981, 985, 1296, 1298, 1307, 1313, 1319, 1329, 2598, 2600, 2671, 2735, 2776, 2854], "permittivity_that_each_adds": [0.01, 0.02, 0.08, 0.05, 0.03, 0.01, 0.02, 0.05, 0.0, 0.06, 0.07, 0.01, 0.06, 0.08, 0.11, 0.12, 0.08, 0.08, 0.01, 0.08, 0.0, 0.02, 0.19, 0.0, 0.11, 0.0, 0.0, 0.2, 0.0, 0.02, 0.1, 0.1, 0.19, 0.03, 0.02, 0.06, 0.02, 0.0, 0.0, 0.09, 0.01, 0.01, 0.02, 0.0, 0.01, 0.01, 0.02, 0.03, 0.0, 0.02, 0.01, 0.03, 0.05, 0.0, 0.04, 0.0, 0.01, 0.0, 0.0, 0.0, 0.0, 0.03, 0.0, 0.08, 0.05, 0.0, 0.01, 0.04, 0.01], "other_optical_frequencies_cm-1": [69, 103, 115, 128, 193, 218, 270, 295, 335, 386, 419, 442, 482, 537, 751, 763, 845, 868, 900, 972, 1311, 1317, 2621, 2792], "highest_polar_longitudinal_frequency_cm-1": 2884}, "ground_state": {"method": "r²SCAN", "program": "dft", "energy_above_hull_meV_per_atom": 5, "magnetic_order": "none"}, "notes_on_the_results": {"notes": ["Of the 2.72 that the ions add to the mean permittivity, 0.20 comes from the vibration at 371 cm⁻¹ (kinetic energy 63% O and 26% Li). The lowest vibration that adds 0.1 or more is at 225 cm⁻¹ (65% O, 18% As and 14% Li), and adds 0.11. The polar vibrations' mean frequency, weighted by what each adds and taken over inverse squares, is 238 cm⁻¹. That leaves out those under 87 cm⁻¹, which together add only 0.04.", "The lowest optical vibration's kinetic energy is 71% O and 27% As, and the highest one's 93% H.", "A proton lies in a short hydrogen bond, which harmonic vibrations describe poorly."], "on_the_method": {"known_error": "In our tests against measurements, in r²SCAN, electronic permittivities of main-group and closed-shell compounds were typically 4% too high (65 crystals), and static ones under 20 were 4% off (85, mostly measured at room temperature), but no tested crystal was molecular or hydrogen-bonded."}}, "run_times": {"this_property": ["r²SCAN DFPT Γ-point phonons, permittivity and Born charges with their ground state (32 atoms, 36 k-points, further k-points of its own for the field's response): 87 s on 16 vCPUs (AMD EPYC)."]}}